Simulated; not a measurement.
{"formula": "BN", "space_group": "P6_3/mmc", "property": "lattice thermal conductivity", "of": {"temperature_K": 300}, "method": {"name": "harmonic phonons by finite displacements in r²SCAN+rVV10", "program": "Our DFT code for the forces and phonopy 4.13 for the interpolation, with our own scripts for the force constants and sums", "known_error": "In our tests of r²SCAN, 11 of 136 crystals with a measured structure had an imaginary mode, and in 7 crystals whose lowest mode was at 20i to 73i cm⁻¹, VASP's lay within 9 cm⁻¹ of it."}, "notes": ["The remaining notes are on the crystal's structure and ground state.", "The gap in r²SCAN+rVV10 is typically 20 to 30% too narrow, by our tests."], "values": {"conductivity_W_per_m_K": null}, "structure": {"cell": {"a": 2.499, "c": 7.006}, "sites": [["B", "2c", "1/3", "2/3", 0.25], ["N", "2b", 0, 0, 0.25]], "relaxed_in": "r²SCAN+rVV10", "starting_structure": "a calculated one from the Materials Project"}, "ground_state": {"method": "r²SCAN+rVV10", "program": "our DFT code", "energy_above_hull_meV_per_atom": 14, "magnetic_order": "none"}, "notes_on_the_results": {"notes": ["No conductivity was calculated, since the Boltzmann equation needs every phonon to be real.", "There are imaginary modes at 2 of the 14 wavevectors that were calculated. The lowest calculated mode is 48i cm⁻¹ at Γ. It has 57% of its kinetic energy on N and 43% on B, and moves the atoms mostly perpendicular to c. So the crystal would distort at 0 K, unless zero-point motion prevents it. Heat can make such a structure stable, which harmonic phonons can't show.", "The remaining notes are on the crystal's structure and ground state.", "The crystal lies 14 meV per atom above another structure of this formula, a measured one (COD 9008997) in space group P6_3/mmc too but with its atoms arranged differently."]}, "run_times": {"this_property": ["Our DFT code, r²SCAN+rVV10 single point, 16 runs: from 5 s (4 atoms, 432 k-points) to 12 s (12 atoms, 144 k-points) on 4 vCPUs (AMD EPYC), summing to 2.2 min.", "Our DFT code, r²SCAN+rVV10 single point, 18 runs (24 atoms, 72 k-points): 5 to 8 s each on 16 vCPUs (AMD EPYC), summing to 2.1 min.", "Our DFT code, r²SCAN DFPT permittivity and Born charges with their ground state (4 atoms, 324 k-points, 324-point k-mesh for the density and further k-points of its own for the field's response): 5 s on 4 vCPUs (AMD EPYC).", "phonopy, phonon spectrum and thermal properties from given force constants (4 atoms): 2 s on 4 vCPUs (AMD EPYC).", "phonopy, phonon density of states from given force constants (4 atoms): 2 s on 4 vCPUs (AMD EPYC).", "Together these used 43 vCPU-minutes."]}}